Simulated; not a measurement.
{"formula": "Ba2V0.5Fe0.5O4", "space_group": "P2_1/c", "property": "random alloy", "of": {"alloy": "Ba2V1-xFexO4", "x": 0.5}, "method": {"name": "r²SCAN+U (U = 2.5 eV on Fe and 1 eV on V) on a special quasirandom cell of 112 atoms, at 0 K and without the entropy of mixing; the gap is HSE06's without spin–orbit coupling, from that cell's highest filled level to its lowest empty one", "program": "The DFT code, and icet 4.0 for the arrangement", "known_error": "In our tests on 44 magnetic insulators of 3d metals, HSE06 missed the measured gap, mostly an edge of absorption, by 0.7 eV on average, and was usually too wide."}, "notes": ["The gap is that of one small arrangement, whose outermost levels may lie on a few atoms, so it can differ in a larger cell.", "In our tests two codes' mixing energies differed by up to 1.3 meV per atom, which here would be 0.04 eV in the interaction parameter.", "HSE06 can hold up the moments of an open d shell, and open a false gap in a compound that is really a metal, or make a real gap far too wide.", "r²SCAN+U can choose the wrong magnetic order for an end member, or give one to a crystal that really has none.", "The distances are means over each shared site's 4 nearest atoms.", "The formation energy is relative to bcc Ba, Fe's fitted energy, V's fitted energy and O₂'s fitted energy."], "caution": "Some of these results are doubtful; see the notes after them.", "structure": {"cell": {"a": 6.056, "b": 7.682, "c": 11.867, "beta": 117.83}, "sites": [["Ba", "4e", 0.034, -0.0022, 0.3048], ["Ba", "4e", 0.3157, 0.6548, 0.5776], [{"V": 0.5, "Fe": 0.5}, "4e", 0.3392, 0.2211, 0.5816], ["O", "4e", 0.1456, 0.1759, 0.1399], ["O", "4e", 0.2381, 0.1839, 0.9257], ["O", "4e", 0.2924, 0.5075, 0.0726], ["O", "4e", 0.3391, 0.7254, 0.3219]], "relaxed_in": "r²SCAN+U", "starting_structure": "one between the relaxed Ba2VO4 and Ba2FeO4, both begun in the structure of Ba2VO4, which is a calculated one from the Materials Project"}, "values": {"band_gap_eV": 3.38, "mixing_energy_meV_per_atom": -131.2, "interaction_parameter_eV_per_shared_site": -3.673, "formation_energy_eV_per_atom": -2.815, "net_spin_moment_μB_per_atom": 0.0, "mean_sizes_of_spin_moments_in_atomic_spheres_μB": {"Fe": 3.66, "O": 0.09}, "density_g_per_cm3": 5.33, "volume_Å3_per_atom": 17.44, "volume_above_vegards_law_percent": 1.6, "mean_nearest_neighbour_distances_Å": {"V–O": 1.71, "Fe–O": 1.88}}, "ground_state": {"method": "r²SCAN+U", "program": "dft", "energy_above_hull_meV_per_atom": 0}, "notes_on_the_results": {"notes": ["Among measured and predicted phases the hull is of Ba3V2O8 (R-3m), Ba3Fe2O6 (I4/mmm) and BaO (Fm-3m), and lies 118 meV per atom below the end members in this structure, from which the mixing energy is taken. The alloy lies below that hull.", "The cell's spins were started in the antiferromagnetic order that was found for Ba2FeO4, with its ions' orbitals filled as in the end members. Another cell, which was started in Ba2VO4's order, gave a mixing energy of −129.9 meV per atom, at x = 0.5. No other start was tried, so a lower state may exist, and a real alloy's spins may be disordered. The mixing energy is taken from each end member's own lowest state, which for Ba2VO4 is ferromagnetic.", "A U can give moments to a compound with one d electron that really has none, as it does the metal SrVO₃, and VO₂, whose ions really pair. An end member here has similarly small moments, so the alloy's values may share that doubt.", "The structure is the supercell's average, in Ba2VO4's symmetry, and the atoms lie up to 0.38 Å from its sites. A learned potential took the relaxation's first steps, and DFT finished it."]}, "run_times": {"this_property": ["The learned potential PET-OMat, first guess at the structure, which DFT may not use, 2 runs (28 atoms): 9 to 10 s each on 4 vCPUs.", "r²SCAN+U single point, 21 runs (spin-polarised): from 11 s (28 atoms, 24 k-points, light settings) to 68 s (56 atoms, 48 k-points) on 16 vCPUs (AMD EPYC), summing to 8.3 min.", "r²SCAN+U single point, 3 runs (28 atoms, light settings): from 13 s (24 k-points) to 23 s (12 k-points, spin-polarised) on 4 vCPUs (AMD EPYC), summing to 55 s.", "r²SCAN+U search for the lowest filling of the orbitals, 3 runs (28 atoms, 6 k-points, spin-polarised, light settings): 27 s to 3.2 min each on 4 vCPUs, summing to 5.5 min.", "r²SCAN+U search for the lowest filling of the orbitals (56 atoms, 4 k-points, spin-polarised, light settings): 18 s on 16 vCPUs (Intel Xeon).", "r²SCAN+U relaxation (28 atoms, 40 k-points, spin-polarised, 7 steps): 41 s on 16 vCPUs (AMD EPYC).", "r²SCAN+U single point with band energies, 3 runs (28 atoms, 96 k-points, spin-polarised): from 33 s (bands at 10 k-points) to 44 s (bands at 74 k-points) on 16 vCPUs (AMD EPYC), summing to 2.0 min.", "r²SCAN+U single point, 27 runs: from 8 s (28 atoms, 40 k-points, light settings) to 11 min (112 atoms, 3×3×3 k-mesh, spin-polarised) on 16 vCPUs (Intel Xeon), summing to 34 min.", "r²SCAN+U relaxation, 3 runs (spin-polarised): from 70 s (28 atoms, 40 k-points, 7 steps) to 9.3 min (112 atoms, 8 k-points, 6 steps) on 16 vCPUs (Intel Xeon), summing to 19 min.", "r²SCAN+U single point with band energies, 4 runs (spin-polarised): from 64 s (56 atoms, 48 k-points, bands at 21 k-points) to 25 min (112 atoms, 3×3×3 k-mesh, bands at 54 k-points) on 16 vCPUs (Intel Xeon), summing to 50 min.", "The learned potential PET-OMat, relaxations of the shaken end members, with the choice of their supercell, 2 runs (112 atoms): 43 to 53 s each on 4 vCPUs (Intel Xeon).", "icet and the learned potential PET-OMat, search for a special quasirandom structure, and its relaxation to start DFT from, 2 runs (112 atoms): 79 to 81 s each on 4 vCPUs (Intel Xeon).", "HSE06 single point with band energies (112 atoms, 4 k-points, bands at 3 k-points, spin-polarised): 7.3 min on 32 vCPUs (Intel Xeon).", "Together these used 35 vCPU-hours.", "Its runs, timed or not, include those on its pure end members."]}}